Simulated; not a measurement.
{"material": "P6₃/mmc BN(0001) on Fm-3m Pt(111)", "what": "A dielectric film's permittivity, and the inverse capacitance of its ideal interface, calculated in r²SCAN+rVV10", "check_against_measurements": "The interface capacitance from this method failed its check against measurements, so it is only an ideal, abrupt interface's and shouldn't be taken for a real device's. On six measured capacitors it did worse than guessing, being about 60 m²/F too low for two of amorphous Al₂O₃, for which sapphire stood in, and from 7 too low to 9 too high for the others. The permittivities were far better than guessing, but also missed the bars that were set beforehand: the static one through a few crystals with soft modes, and the electronic one narrowly.", "cell": {"method": "Both lattices are from r²SCAN+rVV10 in VASP, and the electrode is strained to fit the film. This is the pair's smallest fit, whose faces needn't be those that would grow. The learned potential PET-MAD, with D3's dispersion, relaxed 32 placings and chose the endings and how the two lie. r²SCAN+rVV10 in our DFT code then relaxed the stack to 0.01 eV/Å, within any symmetry that it nearly had, and with the electrode's last 3 Å held where that potential left it. The DFT runs have no spin. It wasn't searched for unstable modes, and nothing tests whether the two would react.", "film": {"bulk_lattice_lengths_A": [2.502, 2.502, 6.471], "atoms": 64, "thickness_between_outer_atoms_A": 22.9, "plane_at_the_interface_before_relaxing": "4 B and 4 N"}, "electrode": {"bulk_lattice_lengths_A": [3.935, 3.935, 3.935], "atoms": 15, "thickness_between_outer_atoms_A": 8.6, "plane_at_the_interface_before_relaxing": "3 Pt", "strain_in_the_plane": "+3.8% and +3.8%"}, "shortest_distance_across": "3.15 Å, from the electrode's Pt to the film's N"}, "definitions": "The permittivity is along the film's normal. For a film of thickness t, 1/C per area is t/(ε ε₀) plus this one interface's inverse capacitance, and a capacitor's other interface adds its own. t counts from where the film would begin if all its atoms had the density of its middle, and each Å by which that plane is moved into the film adds 11.29/ε m²/F. A negative value only means that the film acts thinner than t. The added oxide thickness is the same quantity in Å of SiO₂. The electrode's imperfect screening is included. A small part of that, the Fermi level's rise within its bands, was worked out from its levels outside the program. Here t counts from 1.51 Å above the electrode's highest atom. Our DFT code's own output counts t from the input's dielectric_boundary, midway between the two sides, and lacks that small part, so it prints another value.", "with_relaxed_ions": {"method": "r²SCAN+rVV10, with electrons drawn in by a charged sheet over the film. The ions relax in its field, at 0 K, with the film free along its normal and in shear but clamped in its plane. Constant forces cancel those that the first relaxation left.", "program": "our DFT code", "no_value": "The gating of the stack with relaxed ions stopped with NonConvergedError: The relaxation ran out of steps with a force of 0.000428 eV/Å (tolerance 1.66919e-05). The energy may still decrease. Raise max_steps, or a NEB's max_iterations."}, "with_frozen_ions": {"method": "r²SCAN+rVV10, on 6×6 k-points with 0.15 eV of Gaussian smearing. A charged sheet over the film draws in 3×10¹² electrons per cm², and the values come from a straight line through the potential's change in the film. The ions are frozen.", "program": "Our DFT code (PAW, 500 eV)", "known_error": "The permittivity was 5% too high on average, against 36 measured crystals. This inverse capacitance wasn't compared with measurements. A k-mesh twice as fine moved it by up to 0.3 m²/F on ten electrodes. VASP repeated it within 0.5 on five of the six stacks that had a value in both codes.", "errors_from_the_lines_bend_and_any_leak_alone": {"permittivity": 0.002, "inverse_capacitance_m2_per_F": 0.03}, "electronic_permittivity": 2.73, "inverse_interface_capacitance_m2_per_F": -0.2, "added_oxide_thickness_A": -0.1}, "bulk_crystal": {"method": "The dielectric response of the film's bulk crystal in r²SCAN+rVV10, along the film's normal, at 0 K and in a fixed cell", "program": "our DFT code", "known_error": "Against measurements, the electronic value was 5% too high on average (41 crystals). The static one was a median of 5% off (43), but up to 60% too high where a mode is soft, and over three times too high in rutile.", "pressure_at_this_lattice_GPa": -0.4, "static_permittivity": 3.34, "electronic_permittivity": 2.77}, "structure": {"about": "As relaxed above. The first 64 atoms are the film's.", "cell_in_the_plane_A": [[5.005, 0.0], [-2.502, 4.334]], "symbols": "B N B N B N B N B N B N B N B N B N B N B N B N B N B N B N B N B N B N B N B N B N B N B N B N B N B N B N B N B N B N B N B N Pt Pt Pt Pt Pt Pt Pt Pt Pt Pt Pt Pt Pt Pt Pt", "positions_A": "-0.07 0.95 40.67; 1.18 0.23 40.67; 1.17 0.23 37.38; -0.08 0.95 37.38; -0.09 0.95 34.10; 1.16 0.23 34.10; 1.15 0.23 30.83; -0.10 0.95 30.83; -0.12 0.95 27.56; 1.13 0.23 27.56; 1.11 0.23 24.29; -0.15 0.96 24.29; -0.18 0.96 21.03; 1.07 0.24 21.03; 1.03 0.25 17.75; -0.22 0.98 17.77; -1.32 3.12 40.67; -0.07 2.40 40.67; -0.08 2.40 37.38; -1.33 3.12 37.38; -1.34 3.12 34.10; -0.09 2.40 34.10; -0.10 2.40 30.83; -1.35 3.12 30.83; -1.37 3.12 27.56; -0.12 2.40 27.56; -0.15 2.40 24.29; -1.40 3.12 24.29; -1.43 3.13 21.03; -0.18 2.41 21.03; -0.22 2.42 17.75; -1.47 3.14 17.77; 2.43 0.95 40.67; 3.68 0.23 40.67; 3.68 0.23 37.38; 2.43 0.95 37.38; 2.41 0.95 34.10; 3.67 0.23 34.10; 3.65 0.23 30.83; 2.40 0.95 30.83; 2.38 0.95 27.56; 3.63 0.23 27.56; 3.61 0.23 24.29; 2.36 0.96 24.29; 2.32 0.96 21.03; 3.57 0.24 21.03; 3.53 0.25 17.75; 2.28 0.98 17.77; 1.18 3.12 40.67; 2.43 2.40 40.67; 2.43 2.40 37.38; 1.17 3.12 37.38; 1.16 3.12 34.10; 2.41 2.40 34.10; 2.40 2.40 30.83; 1.15 3.12 30.83; 1.13 3.12 27.56; 2.38 2.40 27.56; 2.36 2.40 24.29; 1.11 3.12 24.29; 1.07 3.13 21.03; 2.32 2.41 21.03; 2.28 2.42 17.75; 1.03 3.14 17.74; 2.35 3.23 6.00; 3.19 1.78 8.18; 4.02 0.34 10.30; 2.35 3.23 12.41; 0.68 0.34 14.59; 2.35 0.34 6.00; 0.68 3.23 8.18; 1.52 1.78 10.30; 2.35 0.33 12.41; 3.18 1.78 14.59; -0.15 1.79 6.00; 0.68 0.34 8.18; -0.99 3.23 10.30; -0.15 1.79 12.41; 0.69 3.23 14.61"}, "run_times": ["structure search with the learned potential PET-MAD and D3 (79 atoms): 190 s on 16 vCPUs (AMD EPYC).", "r²SCAN+rVV10 relaxation of the stack in our DFT code (79 atoms): 246 s on 16 vCPUs (AMD EPYC).", "r²SCAN+rVV10 gating of the stack with frozen ions in our DFT code (79 atoms): 333 s on 16 vCPUs (AMD EPYC).", "r²SCAN+rVV10 gating of the stack in our DFT code, with no result: 11,516 s on 16 vCPUs (AMD EPYC).", "r²SCAN+rVV10 dielectric response of the bulk crystal in our DFT code (4 atoms): 15 s on 16 vCPUs (AMD EPYC)."]}